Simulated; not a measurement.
{"formula": "BaPt2Ge2", "space_group": "C2/c", "property": "optical response and colour of a metal", "method": {"name": "r²SCAN", "program": "dft", "known_error": "In our tests on 21 metals, its reflectance near 633 nm missed the measured one by 4 percentage points in the median, but by 19 to 28 in copper, TiN and AuAl₂, and in an earlier test by 38 in VN."}, "notes": ["The spectrum is that of independent particles, without local fields or spin–orbit coupling. The free electrons' damping isn't calculated, but taken as 0.1 eV. The transitions between bands are smeared by 0.1 eV, and their lifetimes, which would smooth peaks and dips, are left out.", "A reflectance is a flat surface's at normal incidence, and the colour is that of its mirror reflection in daylight. They and ε are means over polarisations. The film is free-standing and has that mean ε, and the sunlight is AM1.5G. The sphere is far smaller than the wavelength, and a value for a range is a mean over photon energy.", "The lowest plasmon is taken as the first energy at which ε₁ rises through zero with an ε₂ under 2, or under 5 if that zero is sharp. The strongest peak of energy loss can lie far higher. Over 8 eV ε₁ often grazes zero, so the plasmon can be many eV wide, and another zero could have counted. Its energy hasn't been tested against measurement."], "values": {"unscreened_plasma_energy_of_free_electrons_eV": 2.87, "least_unscreened_plasma_energy_over_polarisations_eV": 2.48, "polarisation_of_plasmon_and_onset": "in the direction in which the crystal conducts best", "lowest_plasmon_eV": 12.04, "interband_onset_eV": null, "reflectance_percent": {"450 nm": 42, "550 nm": 46, "633 nm": 48, "650 nm": 49}, "permittivity_at_633_nm": {"ε1": 0.23, "ε2": 14}, "interband_ε2": {"0.5 eV": 29, "0.75 eV": 26, "1 eV": 29, "1.25 eV": 26, "1.5 eV": 19, "2 eV": 14, "3 eV": 9.1, "5 eV": 6.4}, "colour_CIELAB": {"L*": 73, "a*": 1, "b*": 4, "C*": 4}, "sunlight_absorbed_by_an_opaque_piece_percent": 49, "daylight_through_a_10_nm_film_percent": 34, "width_of_hyperbolic_range_eV": 0.0, "absorption_of_a_small_sphere_in_water_um2_per_um3": {"400 to 700 nm": 20, "700 to 1350 nm": 6.4}, "mean_interband_ε2_from_800_to_2500_nm": 25}, "structure": {"cell": {"a": 11.343, "b": 6.993, "c": 8.005, "beta": 132.87}, "sites": [["Ba", "4e", 0, 0.1206, 0.25], ["Pt", "8f", 0.1165, 0.3965, 0.7077], ["Ge", "8f", 0.179, 0.3466, 0.0733]], "relaxed_in": "r²SCAN", "starting_structure": "a calculated one from the Alexandria database"}, "ground_state": {"method": "r²SCAN", "program": "dft", "energy_above_hull_meV_per_atom": 0, "magnetic_order": "none"}, "notes_on_the_results": {"notes": ["The free electrons' plasma energy is 2.87 eV (3.1 at 12° from a, 3.0 along b and 2.5 at 55° from c). The plasmon is given for light polarised in the direction in which the crystal conducts best. That polarisation's ε₁ first rises through zero at 0.87 eV, but with an ε₂ of 33 that is too damped to count as a plasmon. The lowest zero that is sharp, or has little loss, is the plasmon at 12.04 eV.", "For light polarised in the direction in which the crystal conducts best, the ε₂ of the transitions between bands is already over 1 at 0.3 eV, the lowest energy that is looked at, so no onset is given. A clear window, in which it stays under 1 just above the plasmon, is looked for only where the plasmon lies under 5 eV.", "At 633 nm, by axis, ε is −2.2 + 13i at 12° from a, 1.1 + 13i along b and 1.8 + 15i at 31° from c. Depending on the polarisation, the reflectance runs from 46 to 50%, a contrast of 4 points.", "The absorption of a small sphere of it in water has no strong, clear peak between 0.5 and 5 eV, but rises to 57 μm² per μm³ by 5 eV. The sphere's plasmon needs ε₁ near −3.5 and a small ε₂.", "From 4.97 eV to 6.53 eV, ε₁ is negative for one polarisation and positive for another, and that is the widest of several such stretches. But to count as hyperbolic it has to be larger in size than ε₂ in both, and no such range is 0.05 eV wide. Within that stretch it comes nearest at 5.52 eV, where ε is −1.0 + 6.3i nearly perpendicular to the bc plane and 1.6 + 5.9i along b."]}, "run_times": {"this_property": ["r²SCAN single point with independent-particle optics (10 atoms, 256 k-points, 171 bands, k·p interpolation between the k-points): 71 s on 16 vCPUs (AMD EPYC)."]}}